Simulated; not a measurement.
{"formula": "FePt8Zn2", "space_group": "C2/m", "property": "Bader charges", "method": {"name": "r²SCAN, with Bader's analysis of the density", "program": "our DFT code", "known_error": "In our tests on over 100 crystals, our DFT code's and VASP's mean charges of an element differed by 0.01 e in the median, and by about 0.3 e at most, in perchlorates, where our DFT code's match a calculation with all the electrons."}, "notes": ["Sites are numbered by element in the order of the structure's list, and are given only where an element's atoms differ by 0.05 e or more.", "A Bader charge is not an oxidation state: in a salt it's usually smaller, and in an alloy it also counts how the atoms share the space.", "Our own script averages the atoms' charges, and gives any maximum of the density on a bond between two like atoms of a non-metal or metalloid to those atoms.", "Electrons between the atoms, as in an electride, count as an atom's unless the density has a maximum there.", "The values leave out spin–orbit coupling.", "The remaining notes are on the crystal's structure and ground state.", "r²SCAN puts the magnetic metals Cr, Fe and Co too low in energy beside many of their compounds, so one that has been made can seem unstable, most of all where that element is among its competing phases.", "r²SCAN can give a metal moments that are too large, or that the real one lacks, and can choose the wrong order."], "caution": "The crystal's structure or ground state is in some doubt; see the notes after the results.", "values": {"mean_charges_e": {"Fe": 1.02, "Pt": -0.31, "Zn": 0.72}, "charges_of_unlike_sites_e": {"Pt1": -0.33, "Pt2": -0.3, "Pt3": -0.35, "Pt4": -0.25}, "mean_basin_volumes_Å3": {"Fe": 9.6, "Pt": 16.6, "Zn": 10.0}}, "structure": {"cell": {"a": 13.914, "b": 3.942, "c": 6.165, "beta": 106.4}, "sites": [["Fe", "2a", 0, 0, 0], ["Pt", "4i", 0.0957, 0, 0.4505], ["Pt", "4i", 0.1792, 0, 0.9196], ["Pt", "4i", 0.3604, 0, 0.8091], ["Pt", "4i", 0.4544, 0, 0.2727], ["Zn", "4i", 0.2752, 0, 0.3574]], "relaxed_in": "r²SCAN", "starting_structure": "a calculated one from the Alexandria database"}, "ground_state": {"method": "r²SCAN", "program": "our DFT code", "energy_above_hull_meV_per_atom": 59, "magnetic_order": "ferromagnetic", "kind_of_order_is_decided_in_this_method": false}, "notes_on_the_results": {"notes": ["The remaining notes are on the crystal's structure and ground state.", "The magnetic order is undecided, since the lowest states are too close to rank with confidence."]}, "run_times": {"this_property": ["Our DFT code, r²SCAN single point with Bader charges (11 atoms, 640 k-points, spin-polarised): 42 s on 16 vCPUs (AMD EPYC)."]}}